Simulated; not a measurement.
{"formula": "Ti(SeO3)2", "space_group": "R3", "property": "spin–orbit splittings at the band edges", "method": {"name": "r²SCAN with spin–orbit coupling", "program": "dft", "known_error": "In our tests on 11 semiconductors with no atom heavier than tellurium, r²SCAN's split-off energies were typically 5% under the measured ones (in Carrier and Wei, arXiv:cond-mat/0403409), while its gaps are usually too narrow, and its spin splittings have had only one test against measurement (Sakano et al., arXiv:1205.3005)."}, "notes": ["The bands, and so the gap, were made self-consistent with spin–orbit coupling, with no atom moved.", "Coordinates of k are in the reciprocal axes of the conventional cell.", "The remaining notes are on the crystal's structure and ground state.", "The gap in r²SCAN+rVV10 is typically 20 to 30% too narrow, by our tests."], "structure": {"cell": {"a": 4.898, "c": 18.217}, "sites": [["Ti", "3a", 0, 0, 0], ["Se", "3a", 0, 0, 0.2298], ["Se", "3a", 0, 0, 0.4374], ["O", "9b", -0.0028, 0.6295, 0.6025], ["O", "9b", -0.0026, 0.3684, 0.7314]], "relaxed_in": "r²SCAN+rVV10", "starting_structure": "a calculated one from the Alexandria database"}, "values": {"r²SCAN_gap_without_the_coupling_eV": 2.71, "r²SCAN_gap_with_the_coupling_eV": 2.7, "valence_top_at": "zone-boundary point k = (0, 0, 1.5)", "conduction_bottom_at": "near k = (0.42, 0.02, 0.4)", "valence_spin_splitting_meV": 0, "valence_spin_splitting_coefficient_α_eV_Å": "under 0.05", "conduction_spin_splitting_meV": 14, "conduction_spin_splitting_coefficient_α_eV_Å": 0.08}, "ground_state": {"method": "r²SCAN+rVV10", "program": "dft", "energy_above_hull_meV_per_atom": 64, "magnetic_order": "none"}, "notes_on_the_results": {"notes": ["Without the coupling, neither edge is a threefold level that lies clear of the other bands, so no split-off energy is given.", "Spins at the valence edge: the band's two branches lie within 1 meV of each other. Near the zone-boundary point k = (0, 0, 1.5) they have no splitting that is linear in k, or one with a coefficient under 0.05 eV Å. The fit gives about 0.025, which is too small to be resolved here.", "Spins at the conduction edge: the band's two branches lie 14 meV apart. The edge lies 0.117 Å⁻¹ from the zone-boundary point k = (0.5, 0, 0.5), where time reversal makes them meet, and 6.4 meV lower than the band there. Near that point they part by 2αk, with a linear coefficient α of 0.08 eV Å across [3 −1 −3] and next to nothing along it. The spins mix Rashba's pattern with a radial one. Their component along any one axis makes up at most 58% of their squared length, with each direction of k weighted by its splitting squared. The points that are equivalent to it, or nearly, have other axes, and over them all the share is 48%. Rashba's pattern makes up 28% of the spins' squared length, with the same weights.", "The remaining notes are on the crystal's structure and ground state.", "The crystal lies 64 meV per atom above another structure of this formula, a measured one (COD 1530271) in space group P2_1/c."]}, "run_times": {"this_property": ["r²SCAN single point, 2 runs (9 atoms): 7 s (81 k-points) and 11 s (320 k-points) on 4 vCPUs (AMD EPYC).", "r²SCAN single point with band energies, 3 runs (9 atoms, 81 k-points): from 8 s (bands at 22 k-points) to 13 s (bands at 99 k-points) on 4 vCPUs (AMD EPYC), summing to 30 s.", "r²SCAN+SOC single point with band energies (9 atoms, 81 k-points, with a search for the band edges over many further k-points): 17 s on 16 vCPUs (AMD EPYC).", "Together these used 7.7 vCPU-minutes."]}}